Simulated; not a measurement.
{"formula": "RbYb(SO4)2", "space_group": "P2/c", "property": "orbital make-up of the electronic states", "method": {"name": "r²SCAN, with Löwdin's projections of the states", "program": "our DFT code", "known_error": "In our tests on 61 crystals, our DFT code and VASP agreed within 0.05 eV on a centre and 1 point on a share nine times in ten, but another choice of orbitals often changes a share by 10 to 60% of itself, and typically moves a centre by 0.1 eV, or by 0.3 for an early metal's d and 0.7 for a metal's p."}, "notes": ["Our DFT code projects the states on free atoms' orbitals, made orthogonal by Löwdin's method, and our own script averages over energy, so counts and shares are approximate.", "A shell's centre is the mean energy of the middle 80% of its filled states, over all its element's atoms, and its marks are the means around their 10% and 90% points. Its count includes its share of the bonds, so a formally empty shell has one too.", "What a shell has below the lowest energy that is counted, as in the 2s bands of N, O and F, is left out, so its count can be short.", "Energies are from the valence-band top, and states are counted down to −12 eV, or −17 for Rb 4p. A shell may have gaps between its marks, so its centre is a mean and needn't be a level. Weight in a distant band can pull a mark far out, and the centre too.", "The shares of the highest filled and the lowest empty state are means over any states that are degenerate with them. Those within 0.3 eV can differ, since a flatter band nearby can outweigh that state.", "The rest of the states lies in shells that aren't named, such as most elements' outer s, or in no orbital, as between the atoms. Most metals' empty p shells aren't projected on, so their neighbours' counts and shares take in part of that weight.", "The d shell of Yb is wide enough to take in part of the neighbours' states, so its weight in the filled states can be too high.", "These states are calculated without spin–orbit coupling, which would split Rb 4p and Yb 4f.", "The remaining notes are on the crystal's structure and ground state.", "r²SCAN binds trivalent Yb too weakly, by about 0.6 eV for each Yb atom beyond its usual error, and divalent YbCl₂ by 0.4, in our tests against measurement. It also puts Yb's filled 4f levels too high, which narrows the gap of a compound of divalent Yb or closes it.", "Beside the open 4f shell of trivalent Ce, Eu or Yb, the gap in r²SCAN usually opens at the 4f levels, and was 4 to 8 times too narrow in our tests on five oxides.", "r²SCAN can choose the wrong magnetic order, or give one to a crystal that really has none."], "caution": "The crystal's structure or ground state is in some doubt; see the notes after the results.", "structure": {"cell": {"a": 8.791, "b": 5.093, "c": 7.64, "beta": 95.54}, "sites": [["Rb", "2e", 0, 0.187, 0.25], ["Yb", "2f", 0.5, 0.1009, 0.25], ["S", "4g", 0.2855, 0.3229, 0.8431], ["O", "4g", 0.1433, 0.3143, 0.9236], ["O", "4g", 0.2815, 0.1524, 0.6846], ["O", "4g", 0.3239, 0.4043, 0.2982], ["O", "4g", 0.4185, 0.2091, 0.9593]], "relaxed_in": "r²SCAN", "starting_structure": "a guess, made by putting other elements into another crystal's structure, and relaxing or resizing it with learned potentials"}, "values": {"filled_shells": {"Rb 4p": {"electrons_per_atom": 6.0, "centre_eV": -7.92, "lower_mark_eV": -8.1, "upper_mark_eV": -7.5}, "Yb 5d": {"electrons_per_atom": 1.2, "centre_eV": -4.33, "lower_mark_eV": -8.2, "upper_mark_eV": -1.0}, "Yb 4f": {"electrons_per_atom": 13.1, "centre_eV": -1.35, "lower_mark_eV": -2.4, "upper_mark_eV": -0.4}, "S 3p": {"electrons_per_atom": 1.2, "centre_eV": -6.13, "lower_mark_eV": -6.9, "upper_mark_eV": -4.1}, "O 2p": {"electrons_per_atom": 4.9, "centre_eV": -2.82, "lower_mark_eV": -6.8, "upper_mark_eV": -0.4}}, "shares_within_0.3_eV_of_the_valence_band_top_percent": {"O 2p": 75, "Yb 4f": 24, "the rest": 1}, "shares_within_0.3_eV_of_the_conduction_band_bottom_percent": {"Yb 4f": 91, "O 2p": 8, "the rest": 1}, "shares_of_the_highest_filled_state_percent": {"O 2p": 69, "Yb 4f": 30, "the rest": 1}, "shares_of_the_lowest_empty_state_percent": {"Yb 4f": 91, "O 2p": 8, "the rest": 1}, "other_spins_edge_below_the_valence_band_top_eV": 0.13, "other_spins_edge_above_the_conduction_band_bottom_eV": 5.85, "top_and_bottom_have_opposite_spins": false}, "ground_state": {"method": "r²SCAN", "program": "our DFT code", "energy_above_hull_meV_per_atom": 0, "magnetic_order": "ferromagnetic", "kind_of_order_is_decided_in_this_method": false}, "notes_on_the_results": {"notes": ["The highest energy at which Rb 4p holds most of the states is −7.66 eV, and the next band begins 0.65 eV above that.", "The remaining notes are on the crystal's structure and ground state.", "The magnetic order is undecided, since the lowest states are too close to rank with confidence."]}, "run_times": {"this_property": ["Our DFT code, r²SCAN single point with density of states (24 atoms, 96 k-points, 616-point k-mesh for the density of states, spin-polarised): 1.9 min on 16 vCPUs (AMD EPYC)."]}}